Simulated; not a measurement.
{"formula": "Ba(AsF6)2", "space_group": "P1", "property": "Seebeck coefficient against doping and temperature", "of": {"carriers": "holes"}, "method": {"name": "Boltzmann equation at a constant relaxation time, on r²SCAN's bands with spin–orbit coupling and without rVV10", "program": "The DFT code and BoltzTraP2 26.3.1", "known_error": "In our only tests with gaps over 1 eV in r²SCAN, on three oxides and TiCoSb, whose gaps reach 2.2 eV, it fell short of all 14 measured coefficients, typically by a third. Our checks add no k-points between the lines that a note describes, so a value can occasionally be off by several times what they show, above all where many bands cross near an edge, as in a supercell."}, "notes": ["Each mass is that of one parabolic band with as many holes and the same conductivity or Seebeck coefficient.", "The values without an axis are for grains of all orientations side by side. In so low a symmetry the axes are the conductivity's principal ones, which are found anew at each doping and temperature.", "While one sign of carrier conducts, the coefficient depends on how the relaxation time changes with energy, and not on its length. The second set of values has scattering in proportion to the density of states, which in doped crystals missed measurements by more, nearly always falling short, and sometimes had the wrong sign.", "Doping only moves the Fermi level in the static crystal's bands, which is crude at 10²¹ per cm³. Phonon drag and polarons are left out, and whether the crystal can be so doped or so heated isn't calculated.", "The remaining notes are on the crystal's structure and ground state.", "The gap of a halide in r²SCAN+rVV10 is typically 25 to 35% too narrow, by our tests."], "caution": "Some of these results are doubtful; see the notes after them.", "values": {"net_doping_per_cm3": [1e+18, 1e+19, 1e+20, 1e+21], "seebeck_coefficient_microvolt_per_K": {"300 K": [829, 630, 432, 230], "600 K": [871, 672, 474, 275], "900 K": [903, 704, 506, 307]}, "seebeck_coefficient_with_scattering_by_density_of_states_microvolt_per_K": {"300 K": [844, 646, 447, 246], "600 K": [881, 683, 484, 285], "900 K": [917, 719, 520, 322]}, "seebeck_coefficient_by_axis_microvolt_per_K": {"best conducting": {"300 K": [824, 625, 426, 224], "600 K": [855, 657, 458, 258], "900 K": [881, 682, 484, 284]}, "second": {"300 K": [852, 654, 455, 258], "600 K": [931, 732, 534, 337], "900 K": [973, 775, 576, 378]}, "third": {"300 K": [864, 666, 468, 271], "600 K": [922, 724, 526, 327], "900 K": [936, 738, 539, 340]}}, "conductivity_over_relaxation_time_1e18_per_ohm_m_s": {"300 K": [0.0006, 0.006, 0.06, 0.56], "600 K": [0.00033, 0.0033, 0.033, 0.31], "900 K": [0.00023, 0.0023, 0.023, 0.22]}, "conductivity_over_relaxation_time_by_axis_1e18_per_ohm_m_s": {"best conducting": {"300 K": [0.0015, 0.015, 0.15, 1.4], "600 K": [0.00077, 0.0077, 0.077, 0.73], "900 K": [0.00049, 0.0048, 0.048, 0.46]}, "second": {"300 K": [0.00016, 0.0016, 0.016, 0.15], "600 K": [0.00012, 0.0012, 0.012, 0.12], "900 K": [0.00012, 0.0012, 0.012, 0.12]}, "third": {"300 K": [0.00011, 0.0011, 0.011, 0.11], "600 K": [9e-05, 0.0009, 0.009, 0.089], "900 K": [7.6e-05, 0.00076, 0.0076, 0.075]}}, "fermi_level_below_the_valence_band_top_eV": {"300 K": [-0.22, -0.16, -0.1, -0.04], "600 K": [-0.47, -0.35, -0.23, -0.11], "900 K": [-0.73, -0.55, -0.38, -0.19]}, "conductivity_mass_in_electron_masses": {"300 K": [47, 47, 47, 50], "600 K": [86, 86, 86, 90], "900 K": [120, 120, 130, 130]}, "seebeck_mass_in_electron_masses": {"300 K": [13, 13, 13, 12], "600 K": [9.3, 9.3, 9.3, 8.9], "900 K": [7.9, 7.9, 7.9, 7.8]}, "highest_power_factor_over_relaxation_time_1e10_W_per_m_K2_s": {"300 K": 3.0, "600 K": 2.4, "900 K": 2.1}, "doping_at_that_power_factor_per_cm3": {"300 K": 1e+21, "600 K": 1e+21, "900 K": 1e+21}, "seebeck_coefficient_at_that_power_factor_microvolt_per_K": {"300 K": 230, "600 K": 275, "900 K": 307}, "gap_of_these_bands_eV": 6.45}, "structure": {"cell": {"a": 4.907, "b": 5.307, "c": 9.556, "alpha": 76.6, "beta": 74.54, "gamma": 62.52}, "sites": [["Ba", "1a", 0, 0, 0], ["As", "1a", 0.4859, 0.5433, 0.2646], ["As", "1a", 0.9002, 0.6747, 0.7371], ["F", "1a", 0.0508, 0.512, 0.9065], ["F", "1a", 0.1001, 0.8836, 0.7138], ["F", "1a", 0.0845, 0.7476, 0.2861], ["F", "1a", 0.2105, 0.407, 0.652], ["F", "1a", 0.4546, 0.4612, 0.0965], ["F", "1a", 0.4509, 0.2412, 0.3538], ["F", "1a", 0.5191, 0.8523, 0.1496], ["F", "1a", 0.5228, 0.6446, 0.4104], ["F", "1a", 0.5892, 0.9331, 0.8489], ["F", "1a", 0.6913, 0.4653, 0.7942], ["F", "1a", 0.7356, 0.8453, 0.5885], ["F", "1a", 0.8889, 0.3548, 0.2093]], "relaxed_in": "r²SCAN+rVV10", "starting_structure": "a guess, made by putting other elements into another crystal's structure, and relaxing or resizing it with learned potentials"}, "ground_state": {"method": "r²SCAN+rVV10", "program": "dft", "energy_above_hull_meV_per_atom": 0, "magnetic_order": "none"}, "notes_on_the_results": {"notes": ["The holes are so heavy that they may hop rather than move in bands, which the calculation assumes.", "The bands have a gap of 6.45 eV, against a gap of 6.45 eV without spin–orbit coupling.", "Within 0.3 eV of their top, the valence bands have maxima at the zone-boundary point k = (0, 0.5, 0.5) (one valley), at the zone-boundary point k = (0.5, 0, 0.5) (one valley, 0.06 eV lower), at the zone-boundary point k = (0.5, 0, 0) (one valley, 0.10 eV lower), at a point near k = (0.25, 0.13, 0.44) (one valley, in one spin–orbit branch, 0.17 eV lower) and further off at other points. Here k is in the reciprocal axes of the conventional cell. Valleys with a barrier of under 15 meV between them count as one. Where the coupling parts the spins, a valley that is named for a point may lie beside it. Where two bands cross, the interpolation can make the crossing look like a valley.", "The sums count the calculated bands' states within 1.2 eV of the band edges, with BoltzTraP2's limit on the Fermi function's argument (fd._FD_XMAX) set to 60. For the second set, our script finds the mean squared velocity at each energy in bins of 0.005 meV, on up to eight randomly shifted k-meshes.", "BoltzTraP2 interpolated the bands from 1,172 k-points that symmetry leaves distinct, and misses further points near the edges by about 1 meV. The crystal's lattice planes lie up to 9.1 Å apart, so each k-point near a band edge was put on a line of 16 across the zone, at right angles to those planes. As a check, the sums were repeated with lines of half as many, and with a Fourier series that is smoother from one line to the next, each time with other random shifts. That changes the given tables of Seebeck coefficients and conductivities by 2% or less, with a coefficient's size taken as at least 86 μV/K and at most 500.", "The highest power factor is sought among the dopings of 10¹⁷ to 10²¹ per cm³ that give the coefficient the carriers' own sign, and leave the Fermi level within 0.5 eV of the gap. At 300, 600 and 900 K it is still rising at one of those limits."]}, "run_times": {"this_property": ["r²SCAN single point (15 atoms, 60 k-points): 22 s on 4 vCPUs (AMD EPYC).", "r²SCAN single point (15 atoms, 192 k-points): 12 s on 16 vCPUs (AMD EPYC).", "r²SCAN single point with band energies, 2 runs (15 atoms, 60 k-points): 9 s (bands at 52 k-points) and 17 s (bands at 176 k-points) on 16 vCPUs (AMD EPYC).", "r²SCAN+SOC single point with band energies, 2 runs (15 atoms, 60 k-points): 28 s (bands at 100 k-points) and 70 s (bands at 111 k-points) on 16 vCPUs.", "r²SCAN+SOC single point with band energies, 5 runs (15 atoms, 60 k-points): from 3.0 min (bands at 202 k-points) to 4.0 min (bands at 201 k-points) on 16 vCPUs (Intel Xeon), summing to 17 min.", "BoltzTraP2, band interpolation and Boltzmann transport, 3 runs (15 atoms, 38 bands): from 1.7 min (588 irreducible k-points) to 2.2 min (1,172 irreducible k-points) on 4 vCPUs (AMD EPYC), summing to 5.6 min.", "BoltzTraP2, band interpolation and search for valleys (15 atoms, 38 bands, 171 irreducible k-points): 2 s on 4 vCPUs (AMD EPYC).", "Together these used 5.5 vCPU-hours."]}}